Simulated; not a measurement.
{"formula": "CoZrSbO6", "space_group": "P4_2nm", "property": "magnetic ordering temperature, exchange couplings and magnons", "method": {"name": "r²SCAN+U (U = 2.3 eV on Co) fit to collinear orders' energies, with a classical Monte Carlo", "program": "The DFT code and UppASD 6.0.2", "known_error": "On oxides and fluorides with a U it was mostly too low, and came within a quarter of the measured ordering temperature for 7 of 9 in our first test but only 1 of 11 in a second, where it gave 0.1 to 2 times the measured one, and it was far too high for a ferromagnetic iodide."}, "notes": ["These values belong to the calculated collinear order, which may well not be the real one, and another order would have others.", "The couplings are from the energies of collinear orders, with the relaxed crystal held. 14 runs were made, in cells of up to 36 atoms. The k-meshes have 24 to 75 points.", "The Curie–Weiss temperature is much rougher than an ordering temperature, and can have the wrong sign where couplings compete.", "A coupling's neighbours are the number of such pairs that an atom of its first site has, on average.", "With the same couplings, quantum spins S would have mean-field and Curie–Weiss temperatures (S + 1)/S times as large as these classical ones.", "With a U the couplings and magnons may still be too strong. Classical spins order too low, which can hide that in the temperature.", "The values leave out spin–orbit coupling.", "The remaining notes are on the crystal's structure and ground state.", "In our tests on oxides, the gap in r²SCAN with a U missed measured ones by 0.5 eV on average, and was about as often too wide as too narrow.", "r²SCAN+U can choose the wrong magnetic order, or give one to a crystal that really has none."], "caution": "Some of these results are doubtful; see the notes after them.", "values": {"neel_temperature_K": 4.6, "mean_field_temperature_K": 55, "curie_weiss_temperature_K": -59, "model_keeps_the_order": null, "magnon_bandwidth_meV": null, "mean_spins_with_what_they_induce_μB": {"Co": 4.0}, "chief_couplings": [{"pair": "Co–Co", "distance_Å": 4.7, "neighbours": 4, "spins": "half opposed", "J_meV": 0.22}, {"pair": "Co–Co", "distance_Å": 5.76, "neighbours": 4, "spins": "half opposed", "J_meV": -0.52}, {"pair": "Co–Co", "distance_Å": 5.76, "neighbours": 4, "spins": "half opposed", "J_meV": 0.01}, {"pair": "Co–Co", "distance_Å": 6.65, "neighbours": 2, "spins": "opposed", "J_meV": -7.08}]}, "structure": {"cell": {"a": 4.704, "c": 9.405}, "sites": [["Co", "2a", 0, 0, 0], ["Zr", "2a", 0, 0, 0.3307], ["Sb", "2a", 0, 0, 0.6681], ["O", "4c", 0.1878, 0.1878, 0.832], ["O", "4c", 0.2008, 0.2008, 0.5089], ["O", "4c", 0.2029, 0.2029, 0.1654]], "relaxed_in": "r²SCAN+U (U = 2.3 eV on Co)", "starting_structure": "a calculated one from the Alexandria database"}, "ground_state": {"method": "r²SCAN+U", "program": "dft", "energy_above_hull_meV_per_atom": 79, "magnetic_order": "antiferromagnetic", "kind_of_order_is_decided_in_this_method": false}, "notes_on_the_results": {"notes": ["They are fitted to E = −Σ J e·e over pairs of unit vectors, so a positive J favours parallel spins. There are 5 couplings, out to 9.4 Å, which take in those of longer bonds. Of the couplings, 1 is too small to tell from none, and taken as none. The fit has no separate term for 4 bonds within that reach, the shortest at 6.65 Å, so their couplings are either missing or taken in by others. The fit misses the energies by 0.01 meV per spin, where those energies span 16 meV per spin.", "All of one atom's couplings add up to: Co +14.2 meV. In such a sum each counts as positive where it favours this order. In the model, parallel spins lie 15 meV per spin above this order, with the structure held.", "Cooled in UppASD, the model ends in a spiral or canted state, 0.02 meV per spin below this order. That gain is 0.3% of the cooled state's energy. In that state the Co–Co pairs at 5.76 Å that are parallel in this order have a mean cosine of −0.02, and the Co–Co pairs at 5.76 Å that are opposed in this order have a mean cosine of −0.02. The gain is under twice what the fit misses its own energies by, so it doesn't show which state is really lower.", "In a classical Monte Carlo (UppASD) the cooled state orders at 4.6 K, against 55 K in mean field. That state isn't the collinear order that was calculated, but is nearly level with it and has no net moment either, so its temperatures are taken for the crystal's. In one direction its order has next to no stiffness, since its layers or chains are hardly coupled or since couplings cancel, and a lone layer or chain of such spins never quite orders. So the Monte Carlo's figure is only an estimate: the temperature at which the order spreads across the finite sample that was simulated, or across one of its layers. Whether and where the real crystal orders would depend on its anisotropy and on quantum fluctuations, which are left out."]}, "run_times": {"this_property": ["r²SCAN+U single point, 5 runs (36 atoms, spin-polarised): from 25 s (36 k-points) to 34 s (32 k-points) on 16 vCPUs (AMD EPYC), summing to 2.4 min.", "r²SCAN+U single point, 9 runs (spin-polarised): from 23 s (18 atoms, 75 k-points) to 64 s (36 atoms, 24 k-points) on 4 vCPUs (AMD EPYC), summing to 7.0 min.", "UppASD, classical Heisenberg Monte Carlo temperature scan with the model's ground state (4 spins and 28 couplings per cell, supercells of some thousands of spins): 29 s on 16 vCPUs (Intel Xeon).", "Together these used 74 vCPU-minutes."]}}